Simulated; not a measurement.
{"formula": "YZr2F11", "space_group": "Ibam", "property": "surface energy and band edges", "of": {"face": "(1 1 2)", "termination": "half a plane of F, with F at 0.16 Å beneath it as cut"}, "method": {"name": "r²SCAN on a slab, with HSE06 for the band edges that are marked so", "program": "dft", "known_error": "In our tests on ten faces, ionisation energies were on average 0.4 eV off in HSE06 and 0.8 in r²SCAN, and up to 1.1 and 1.7 too low (MgO), and seven faces' affinities 0.3 and 0.4 eV off on average, and up to 0.9 and 1.2; the surface energy is untested."}, "notes": ["The band edges are the crystal's own, and leave out the face's states in the gap.", "The cut leaves half of one plane on each side, and a face that ends in a whole plane can have very different values.", "The cut breaks 7.9 Zr–F (2.04 to 2.08 Å) and 2.0 Y–F (2.29 Å) bonds per nm², for the two new faces together.", "The slab is bare and stoichiometric. A learned potential (PET-OMat) chose its cut and starting positions, from which r²SCAN relaxed it, with its middle held. A reconstruction may have been missed.", "The remaining notes are on the crystal's structure and ground state.", "The gap of a halide in r²SCAN is typically 25 to 35% too narrow, by our tests."], "caution": "Some of these results are doubtful; see the notes after them.", "structure": {"cell": {"a": 7.747, "b": 9.923, "c": 10.594}, "sites": [["Y", "4a", 0, 0, 0.25], ["Zr", "8j", 0.1369, 0.3184, 0], ["F", "4d", 0.5, 0, 0], ["F", "8j", 0.1286, 0.7174, 0], ["F", "16k", 0.101, 0.1804, 0.14], ["F", "16k", 0.2286, 0.0752, 0.3671]], "relaxed_in": "r²SCAN", "starting_structure": "a calculated one from the Alexandria database", "slab": {"atoms": 140, "thickness_A": 20.0, "surface_cell": {"a": 8.23, "b": 12.59, "gamma": 100.7}}}, "values": {"surface_energy_J_per_m2": 0.67, "ionisation_energy_eV": 10.95, "electron_affinity_eV": 4.32, "ionisation_energy_hse06_eV": 12.18, "electron_affinity_hse06_eV": 3.98, "gap_at_face_eV": 5.15, "filled_surface_states_above_valence_top_eV": 1.17, "empty_surface_states_below_conduction_bottom_eV": 0.31, "tensile_surface_stress_averaged_over_directions_N_per_m": -0.7, "outer_atoms_move_out_from_slab_middle_A": {"F": -1.39}}, "ground_state": {"method": "r²SCAN", "program": "dft", "energy_above_hull_meV_per_atom": 9, "magnetic_order": "none"}, "notes_on_the_results": {"notes": ["Relaxing forms new Zr–F bonds of 1.95 Å in place of severed ones.", "It moves F atoms by up to 2.6 Å, so the values are of a face that has rearranged, and may no longer end as it was cut.", "The gap is wider than any in our tests, so the band edges may be off by more than in those.", "Another cut of this face, which the learned potential puts about as low or lower, wasn't calculated to the end or failed a check."]}, "run_times": {"this_property": ["The learned potential PET-OMat, first guess at the structure, which DFT may not use (28 atoms): 13 s on 4 vCPUs (AMD EPYC).", "The learned potential PET-OMat, screening and relaxations of candidate slabs, 5 runs: from 2.3 min (at most 128 atoms, 1 face) to 16 min (at most 128 atoms, 13 faces) on 16 vCPUs, summing to 37 min.", "r²SCAN relaxation in a fixed cell, 7 runs (4 k-points, cell with vacuum): from 50 s (84 atoms, 6 steps) to 4.8 min (168 atoms, 10 steps) on 16 vCPUs (Intel Xeon), summing to 15 min.", "r²SCAN single point, 16 runs: from 10 s (28 atoms, 42 k-points) to 12 min (84 atoms, 49 k-points, cell with vacuum) on 16 vCPUs, summing to 26 min.", "r²SCAN single point, 2 runs (28 atoms, 36 k-points): 31 to 35 s each on 4 vCPUs (Intel Xeon).", "r²SCAN single point with band energies, 3 runs (6 k-points, cell with vacuum): from 1.7 min (140 atoms, bands at 17 k-points) to 7.6 min (168 atoms, bands at 12 k-points) on 16 vCPUs, summing to 13 min.", "r²SCAN single point with band energies, 2 runs (28 atoms, bands at 1 k-point): 18 s (16 k-points) and 21 s (3×3×3 k-mesh) on 4 vCPUs (Intel Xeon).", "HSE06 single point with band energies (28 atoms, 16 k-points, bands at 3 k-points): 16 s on 16 vCPUs (AMD EPYC).", "HSE06 single point, 2 runs (84 atoms, cell with vacuum): 84 s (2 k-points) and 4.1 min (4 k-points) on 16 vCPUs (Intel Xeon).", "Together these used 26 vCPU-hours.", "These runs were for 6 cuts of its faces together."]}}